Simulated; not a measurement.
{"step": "NH2* + O* → NH* + OH*", "face": "Rh(211)", "about": "Part of a network of reactions for the thermal atomic layer deposition of Rh on itself. The slab was cut from the crystal at rev-vdW-DF2's lattice (a = 3.811 Å), and is 8.4 Å thick, with its lowest 50% of atoms held. It has (111) terraces three atoms wide, between (100) steps. In rev-vdW-DF2's tests of this slab with Cl, CO and an adatom, a finer k-mesh than the energies' moved an energy of adsorption by up to 0.02 eV (1.3%), a wider cell (where the site was the same) by 0.006 eV (0.4%), and more held layers by 0.03 eV (1.7%), where the percentages are of those energies' mean size. The clean slab has no moment in rev-vdW-DF2, but r²SCAN+rVV10 has a magnetic state that is 2 meV an atom lower, which isn't used.", "method": "Plane-wave PAW DFT in our DFT code. rev-vdW-DF2 made the structures and vibrations, from starts that learned potentials proposed, and r²SCAN+rVV10, optB88-vdW and RPBE are single points on those structures. optB88-vdW is close kin to rev-vdW-DF2, so their agreement shows little, and RPBE has no dispersion, so it binds large fragments too weakly. A star marks what is adsorbed. Each fragment is alone in its cell on a clean face, where a film that grows is crowded and rough. Energies are electronic, with no zero-point energy unless they say so. The slab is Rh72, with its lowest 36 atoms held, in a cell of 1.07 nm² by 25 Å, with a dipole correction. Its k-mesh is 2×2 shifted for structures and 3×3 for energies, which are extrapolated from a Gaussian smearing of 0.2 eV. Each energy had a search for lower electronic states. rev-vdW-DF2's also tested for a magnet, and the other methods have spin only where it found one. Wavenumbers are with the slab held still, so by the reduced mass the stretch of a bond to one of its atoms is too low, by up to about half where that atom is much the lighter. Reactants and products are each at their lowest found, and apart, from runs that aren't among those timed here. Atoms count as bonded within 1.22 times the sum of their covalent radii plus 0.1 Å, and hollows of different stacking aren't told apart.", "search": "The learned potential PET-MAD began 18 scans and 40 guesses with the bonds half made, and refined the lowest, which it also tried at 24 other places. Another learned potential climbed from 32 copies of the lowest tops. DFT tried 3 of the lowest paths, and a lower one may exist. Moves between sites and conformers are taken to be faster than the step. One calculator jumped between all these structures, which is the likely cause of any warning on its trajectory's energy.", "known_errors": ["Against 15 barriers of small molecules on Ru, Rh, Ir and NiAl, derived from measurements (three are those of functionals that match molecular beams, one of them RPBE), the mean absolute error was 0.41 eV (46% of the mean size) in rev-vdW-DF2, 0.50 (55%) in r²SCAN+rVV10, 0.35 (39%) in optB88-vdW and 0.16 (18%) in RPBE. On average rev-vdW-DF2 put the 7 from the gas 0.56 eV (77%) too low, the 5 splittings on the surface 0.29 eV (31%) too low and the 3 recombinations 0.28 eV (22%) too high. In rev-vdW-DF2, 29 differences between them of over 0.2 eV (0.87 on average) were 58% off, and 86% had the right sign. So rev-vdW-DF2 missed our pass mark (0.2 eV and 25%, with differences under 50% off and 85% right in sign). RPBE met it. Trends between faces are barely tested. No measured case had a halogen, a precursor or a large ligand, or was on Mo or a silicide.", "A random 162 steps were searched again on PET-MAD alone, about three times as hard and from another seed. In rev-vdW-DF2 its top was over 0.1 eV lower (about 14% of a typical barrier) in 24, and that much higher in 11. Only 10 of the lower ones were converged saddles that lead to the products, and those were at most 0.5 eV lower.", "As a test of the program alone, VASP made r²SCAN+rVV10 single points on the same structures for 1099 steps of smaller fragments without spin. Its barriers differed from our DFT code's by a mean 0.004 eV (0.6% of their mean size), and by at most 0.03."], "outcome": "The top is a saddle that was converged on DFT's forces, with a negative curvature along its mode. DFT relaxations from its two sides gave the structures before and after it. Those could stop at 0.05 eV/Å, so either may be a shelf and no true minimum.", "top_above_the_reactants_eV": {"rev-vdW-DF2": 1.1, "r²SCAN+rVV10": 1.07, "optB88-vdW": 1.15, "RPBE": 1.37, "range": "0.30 eV, 26% of their mean size (0.08 eV without RPBE)"}, "reaction_energy_eV": {"rev-vdW-DF2": 0.08, "r²SCAN+rVV10": 0.01, "optB88-vdW": 0.11, "RPBE": 0.21, "range": "0.20 eV, 195% of their mean size (0.10 eV without RPBE)", "signs": "too near zero to tell"}, "rates": {"about": "By transition-state theory, at kT/h over the highest in free energy of the top and the two sides, with no tunnelling, diffusion or count of equivalent paths. Where two fragments meet, a constant is per site, and is to be multiplied by both coverages. The adsorbate's atoms vibrate harmonically on a rigid slab, with imaginary modes and those under 50 cm⁻¹ raised to that, which understates the entropy of what is loosely bound.", "°C": [200, 300, 400], "forward": {"rev-vdW-DF2_zero_point_change_to_the_top_eV": -0.15, "rev-vdW-DF2_prefactor_over_the_top_at_300_°C_per_s": "1.8e+12", "log10_rate_constant_per_s": {"rev-vdW-DF2": [2.1, 3.8, 5.1], "r²SCAN+rVV10": [2.4, 4.2, 5.4], "optB88-vdW": [1.5, 3.4, 4.7], "RPBE": [-0.8, 1.5, 3.1], "range": [3.2, 2.7, 2.3], "range_without_RPBE": [0.9, 0.8, 0.7]}}, "backward": {"rev-vdW-DF2_zero_point_change_to_the_top_eV": -0.12, "rev-vdW-DF2_prefactor_over_the_top_at_300_°C_per_s": "2.9e+12", "log10_rate_constant_per_s": {"rev-vdW-DF2": [2.8, 4.5, 5.7], "r²SCAN+rVV10": [2.4, 4.2, 5.4], "optB88-vdW": [2.6, 4.3, 5.6], "RPBE": [1.3, 3.3, 4.6], "range": [1.5, 1.2, 1.1], "range_without_RPBE": [0.4, 0.3, 0.3]}}}, "in_rev-vdW-DF2": {"apart": {"NH2*": "N to 2 Rh", "O*": "O to 2 Rh", "NH*": "N to 3 Rh", "OH*": "O to 2 Rh"}, "along_the_path": {"before": {"eV_against_the_top_on_the_structures_mesh": -0.49, "parting_N1–H3_Å": 1.03, "forming_H3–O4_Å": 2.08, "bonded": "N to 2 Rh; O to 2 Rh"}, "top": {"eV_against_the_top_on_the_structures_mesh": 0.0, "parting_N1–H3_Å": 1.39, "forming_H3–O4_Å": 1.13, "bonded": "N to 2 Rh; O to 2 Rh"}, "after": {"eV_against_the_top_on_the_structures_mesh": -0.76, "parting_N1–H3_Å": 3.12, "forming_H3–O4_Å": 0.98, "bonded": "N to 3 Rh; O to 2 Rh"}}, "at_the_top": {"bonds_to_the_slab_Å": {"N1–Rh(s)": [1.98, 2.04], "O4–Rh(s)": [1.98, 2.01]}, "own_bonds_Å": {"N1–H2": 1.04, "H3–O4": 1.13}, "bader_charge_e": -0.93, "bader_charges_e": {"N1": -0.92, "H2": 0.34, "H3": 0.55, "O4": -0.91}, "work_function_eV": {"clean": 5.15, "with_it": 5.21}, "d_band_centre_of_the_bonded_atoms_when_clean_eV": -1.73, "largest_move_of_a_slab_atom_Å": 0.12, "wavenumbers_cm-1": "787i 189 325 364 435 507 730 758 833 1291 1309 3197", "structure_Å": "N1 0.00 0.00 0.52; H2 0.78 -0.24 1.16; H3 -1.17 -0.53 1.07; O4 -2.01 -1.26 1.27; Rh(s) -0.01 -0.98 -1.26; Rh(s) 0.30 1.59 -0.61; Rh(s) -1.45 -2.78 0.08; Rh(s) -3.55 -0.95 0.06"}}, "run_times": ["a search for a fragment's poses with the learned potential PET-MAD (75 atoms): 101 s on 16 vCPUs (Intel Xeon).", "a search for a step's saddles with the learned potential PET-MAD (76 atoms): 1,734 s on 16 vCPUs (AMD EPYC).", "rev-vdW-DF2 search for a saddle and its ends in our DFT code, with the learned potential PET-MAD choosing the steps (76 atoms): 1,168 s on 16 vCPUs (Intel Xeon).", "rev-vdW-DF2 relaxation of a slab in our DFT code (72 atoms): 34 s on 16 vCPUs (AMD EPYC).", "rev-vdW-DF2 single point on a slab in our DFT code, with a search for lower electronic states, 3 runs (72 to 76 atoms): 25 to 723 s each on 16 vCPUs (AMD EPYC, Intel Xeon).", "r²SCAN+rVV10 single point on a slab in our DFT code, with a search for lower electronic states, 2 runs (72 to 76 atoms): 122 to 497 s each on 16 vCPUs (AMD EPYC, Intel Xeon).", "optB88-vdW single point on a slab in our DFT code, with a search for lower electronic states, 2 runs (72 to 76 atoms): 38 to 72 s each on 16 vCPUs (AMD EPYC, Intel Xeon).", "RPBE single point on a slab in our DFT code, with a search for lower electronic states, 2 runs (72 to 76 atoms): 29 to 44 s each on 16 vCPUs (AMD EPYC).", "searches for saddles and their ends with a learned potential, and not DFT (76 atoms): 22 s on one shared H100.", "rev-vdW-DF2 force constants of an adsorbate by finite differences in our DFT code (76 atoms): 1,797 s on 16 vCPUs (Intel Xeon)."]}